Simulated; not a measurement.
{"formula": "LiTl3S2", "space_group": "C2/m", "property": "electric field gradients and quadrupole couplings", "method": {"name": "r²SCAN+rVV10", "program": "dft", "known_error": "In our tests on 74 crystals, 83 quadrupole couplings of various elements lay typically 10% from the measured ones, and within 25% four times in five, though small ones can be far off."}, "notes": ["The gradients are for atoms at rest. Vzz is the tensor's principal value of largest size. A coupling is the size of eQVzz/h, for the isotope's tabulated quadrupole moment Q (Stone, IAEA, INDC(NDS)-0833, 2021). A site's number counts its element's sites in the structure's order.", "Spin–orbit coupling is left out, which can move the gradients at and beside Tl. In our tests it moved some heavy elements' by next to nothing, and Bi's in Bi₂Se₃ by over half.", "We haven't compared a gradient at Tl1, Tl2 and Tl3 with measurement, so the known error doesn't cover it.", "The remaining notes are on the crystal's structure and ground state.", "The gap in r²SCAN+rVV10 is typically 20 to 30% too narrow, by our tests."], "caution": "Some of these results are doubtful; see the notes after them.", "values": {"sites": {"Li": {"Vzz_1e21_V_per_m2": -0.034, "asymmetry": 0.14, "Vzz_axis": "at 49° to its shortest bond (to S)", "isotope": "7Li", "quadrupole_coupling_size_MHz": 0.033, "highest_NQR_line_MHz": 0.017}, "Tl1": {"Vzz_1e21_V_per_m2": -9.19, "asymmetry": 0.82}, "Tl2": {"Vzz_1e21_V_per_m2": -14.1, "asymmetry": 0.66}, "Tl3": {"Vzz_1e21_V_per_m2": -14.0, "asymmetry": 0.57}, "S1": {"Vzz_1e21_V_per_m2": -4.71, "asymmetry": 0.0, "isotope": "33S", "quadrupole_coupling_size_MHz": 7.91, "highest_NQR_line_MHz": 3.96}, "S2": {"Vzz_1e21_V_per_m2": -2.79, "asymmetry": 0.87, "isotope": "33S", "quadrupole_coupling_size_MHz": 4.68, "highest_NQR_line_MHz": 2.62}}}, "structure": {"cell": {"a": 16.929, "b": 3.963, "c": 11.296, "beta": 122.8}, "sites": [["Li", "4i", 0.0731, 0, 0.1519], ["Tl", "4i", 0.1494, 0, 0.5052], ["Tl", "4i", 0.2696, 0, 0.8664], ["Tl", "4i", 0.4484, 0, 0.2608], ["S", "4i", 0.0962, 0, 0.9534], ["S", "4i", 0.3552, 0, 0.6894]], "relaxed_in": "r²SCAN+rVV10", "starting_structure": "a calculated one from the Alexandria database"}, "ground_state": {"method": "r²SCAN+rVV10", "program": "dft", "energy_above_hull_meV_per_atom": 36, "magnetic_order": "none"}, "notes_on_the_results": {"notes": ["Where the asymmetry is near 1, Vzz's sign and axis say little."]}, "run_times": {"this_property": ["r²SCAN+rVV10 single point with electric field gradients (12 atoms, 144 k-points): 15 s on 16 vCPUs (Intel Xeon)."]}}